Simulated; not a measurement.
{"formula": "FeAsO", "space_group": "P2_1/c", "property": "orbital make-up of the electronic states", "method": {"name": "r²SCAN, with Löwdin's projections of the states", "program": "our DFT code", "known_error": "In our tests on 61 crystals, our DFT code and VASP agreed within 0.05 eV on a centre and 1 point on a share nine times in ten, but another choice of orbitals often changes a share by 10 to 60% of itself, and typically moves a centre by 0.1 eV, or by 0.3 for an early metal's d and 0.7 for a metal's p."}, "notes": ["Our DFT code projects the states on free atoms' orbitals, made orthogonal by Löwdin's method, and our own script averages over energy, so counts and shares are approximate.", "A shell's centre is the mean energy of the middle 80% of its filled states, over all its element's atoms, and its marks are the means around their 10% and 90% points. Its count includes its share of the bonds, so a formally empty shell has one too.", "What a shell has below the lowest energy that is counted, as in the 2s bands of N, O and F, is left out, so its count can be short.", "Energies are from the Fermi level, and states are counted down to −12 eV, or −17 for As 4s. A shell may have gaps between its marks, so its centre is a mean and needn't be a level. Weight in a distant band can pull a mark far out, and the centre too.", "Densities of states are of both spins, and are converged to about 5%, except beside narrow peaks and in dips. Those at the Fermi level are averaged over about 0.1 eV, so beside a steep edge they take in its tail.", "The rest of the states lies in shells that aren't named, such as most elements' outer s, or in no orbital, as between the atoms. Most metals' empty p shells aren't projected on, so their neighbours' counts and shares take in part of that weight.", "The remaining notes are on the crystal's structure and ground state.", "Without a U, r²SCAN can turn an insulating oxide or halide with moments into a metal.", "r²SCAN can give a metal moments that are too large, or that the real one lacks, and can choose the wrong order."], "values": {"filled_shells": {"Fe 3d": {"electrons_per_atom": 6.4, "centre_eV": -2.99, "lower_mark_eV": -5.8, "upper_mark_eV": -0.5}, "As 4s": {"electrons_per_atom": 1.6, "centre_eV": -10.97, "lower_mark_eV": -12.9, "upper_mark_eV": -4.4}, "As 4p": {"electrons_per_atom": 3.0, "centre_eV": -4.01, "lower_mark_eV": -7.3, "upper_mark_eV": -1.0}, "O 2p": {"electrons_per_atom": 4.9, "centre_eV": -5.61, "lower_mark_eV": -7.6, "upper_mark_eV": -2.4}}, "states_at_the_fermi_level_per_eV_per_atom": 0.21, "mean_states_per_eV_per_atom_in_ranges_from_the_fermi_level": {"−1.5 to 0 eV": 0.46, "−0.3 to 0 eV": 0.44, "0 to 0.3 eV": 0.27, "0 to 1.5 eV": 0.57}, "shares_at_the_fermi_level_percent": {"Fe 3d": 58, "As 4p": 23, "O 2p": 12, "As 4s": 3, "the rest": 4}, "states_at_the_fermi_level_per_eV_per_atom_of_its_element": {"Fe 3d": 0.36, "As 4s": 0.02, "As 4p": 0.14, "O 2p": 0.075}}, "structure": {"cell": {"a": 5.509, "b": 5.331, "c": 5.503, "beta": 101.26}, "sites": [["Fe", "4e", 0.2069, 0.018, 0.2244], ["As", "4e", 0.342, 0.596, 0.1701], ["O", "4e", 0.1464, 0.1106, 0.8376]], "relaxed_in": "r²SCAN", "starting_structure": "a calculated one from the Alexandria database"}, "ground_state": {"method": "r²SCAN", "program": "our DFT code", "energy_above_hull_meV_per_atom": 405, "magnetic_order": "antiferromagnetic"}, "notes_on_the_results": {"notes": ["Within 1.5 eV of the Fermi level the density of states, per eV and atom and averaged over about 0.1 eV, is highest (0.88) at +0.95 eV. Within 1.5 eV of the Fermi level it is lowest (0.12) at −1.30 eV."]}, "run_times": {"this_property": ["Our DFT code, r²SCAN single point with density of states (24 atoms, 196 k-points, 936-point k-mesh for the density of states, spin-polarised): 3.9 min on 16 vCPUs (AMD EPYC)."]}}